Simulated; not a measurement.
{"formula": "Cs2AgFeBr6", "space_group": "Fm-3m", "property": "altermagnetism and spin splitting", "method": {"name": "r²SCAN+U+rVV10 (U = 2.5 eV on Fe)", "program": "dft", "known_error": "Its classing of a given order agreed with a second analysis for all 137 antiferromagnets in our tests, so it is as sure as the calculated order and structure."}, "notes": ["The remaining notes are on the crystal's structure and ground state.", "In our tests on five chlorides and bromides, the gap in r²SCAN with a U was up to 1.5 eV too narrow.", "r²SCAN+U+rVV10 can choose the wrong magnetic order, or give one to a crystal that really has none."], "caution": "The crystal's structure or ground state is in some doubt; see the notes after the results.", "values": {"is_altermagnet": false, "largest_spin_moment_within_a_sphere_μB": 3.94}, "structure": {"cell": {"a": 10.721}, "sites": [["Cs", "8c", 0.25, 0.25, 0.25], ["Ag", "4a", 0, 0, 0], ["Fe", "4b", 0.5, 0.5, 0.5], ["Br", "24e", 0.2604, 0, 0]], "relaxed_in": "r²SCAN+U+rVV10 (U = 2.5 eV on Fe)", "starting_structure": "a calculated one from the Alexandria database"}, "ground_state": {"method": "r²SCAN+U+rVV10", "program": "dft", "energy_above_hull_meV_per_atom": 7, "magnetic_order": "antiferromagnetic"}, "notes_on_the_results": {"notes": ["In the calculated order, spins are opposed in 2/3 of the Fe–Fe pairs at 7.58 Å and in none at 10.72 Å. The real crystal's pattern can be another.", "It isn't an altermagnet, since a translation takes one spin's atoms to the other's, which makes the two spins' bands the same at every k-point. None of the orders that were searched is one.", "The remaining notes are on the crystal's structure and ground state.", "In its magnetic order, a distortion strains the crystal by up to 0.7% and shifts atoms by up to 0.02 Å, which is averaged out in the structure that is given."]}}